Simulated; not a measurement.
{"material": "amorphous Lu₀.₇Ba₀.₃O₁.₃₅ on 4H-SiC", "family": "amorphous insulators on GaN and silicon carbide", "design": {"channel": "4H-SiC", "host": "Lu", "guest": "Ba", "share": 0.3, "nitrogen": 0}, "what": "one periodic stack of amorphous Lu₀.₇Ba₀.₃O₁.₃₅ and 4H-SiC(0001), with two interfaces", "formula": "Ba12Lu28C120H24O66Si120", "method": "Quenched from the melt with the learned potential PET-MAD, and partly relaxed in r²SCAN with the channel's inner planes held. The barriers use this stack's line-up, HSE06 edges for the channel, and dielectric-dependent PBE0 edges for the vibrating glass. The channel is two mirrored halves, whose backs are capped with hydrogen and face each other across a gap.", "check_against_measurements": {"summary": "Barriers for holes were compared with 18 photoemission values from three groups, mostly of simple oxides on GaN. A change of insulator within one group's values was 0.63 eV off, against 1.03 eV for predicting no change, but among the metal oxides alone it was hardly better than predicting no change. Barriers for electrons failed the same check (1.6 eV off, no better than no change), and oxynitrides, the interface's own dipole and the other properties are unchecked.", "properties": {"barrier for holes": {"bar": "missed, with an error in a change of 0.63 eV, where 0.5 was allowed and predicting no change gives 1.03", "least_change_taken_as_resolved": "0.65 eV"}}, "failed": {"barrier for electrons": "an error in a change of 1.63 eV, against a bar of 0.50 and 1.60 for predicting no change"}}, "known_limit": "Against 12 measured cases on GaN and SiC, ten of this method's conduction edges were within about 0.8 eV, as often high as low. MgO's was about 3 eV too low, and that of an oxide of Al and Ti 1.5 eV too high. So a change in the barrier for electrons between insulators was no better than predicting none.", "caveats": ["By our own rule, a cell is partly crystallised if its cations' strongest Bragg peak is over half a perfect crystal's. Glassy ones have 0.15 to 0.4 of it, and some lie between.", "The hybrid's gaps of these glasses can miss those of real films by about 2 eV either way. Silica's is 9.9 eV against a measured 8.9 (Afanas'ev and Stesmans, 2000), and MgO's barriers on GaN are 2.3 eV for holes and 0.1 for electrons, against a measured 1.2 and 2.8 (Supardan and colleagues, 2019)."], "quench_ps": 13.8, "partly_crystallised": false, "strongest_bragg_peak_of_the_cations": 0.283, "barriers_ev": {"electrons": 0.617, "holes": 1.547}, "r2scan_gap_at_one_k_point_ev": 1.189, "largest_force_left_ev_angstrom": 0.289, "structure_from_learned_potential": {"lattice_angstrom": [[9.228, 5.328, 0.0], [-9.228, 5.328, 0.0], [0.0, 0.0, 47.878]], "sites_fractional": [["Si", 0.9995, 0.5006, 0.5645], ["Si", 0.1605, 0.8333, 0.5709], ["Si", 0.999, 0.0036, 0.5735], ["Si", 0.1721, 0.3418, 0.5733], ["Si", 0.3318, 0.6723, 0.5741], ["Si", 0.3328, 0.166, 0.5718], ["Si", 0.5008, 0.5017, 0.5734], ["Si", 0.6639, 0.8336, 0.5728], ["Si", 0.5062, 0.0019, 0.5719], ["Si", 0.6648, 0.331, 0.575], ["Si", 0.8335, 0.6726, 0.5743], ["Si", 0.8355, 0.1679, 0.5739], ["C", 0.1653, 0.6681, 0.5583], ["C", 0.3342, 0.9989, 0.5593], ["C", 0.1672, 0.1704, 0.5599], ["C", 0.3359, 0.5063, 0.5599], ["C", 0.4985, 0.8336, 0.559], ["C", 0.5013, 0.3338, 0.5599], ["C", 0.6669, 0.6673, 0.5597], ["C", 0.8327, 0.0023, 0.5596], ["C", 0.671, 0.1707, 0.5598], ["C", 0.8311, 0.5014, 0.561], ["C", 0.9967, 0.8363, 0.559], ["C", 0.001, 0.3337, 0.5592], ["Si", 0.1675, 0.6674, 0.5188], ["Si", 0.3337, 0.0001, 0.5198], ["Si", 0.1668, 0.1673, 0.5202], ["Si", 0.3345, 0.5014, 0.5204], ["Si", 0.4998, 0.833, 0.52], ["Si", 0.5002, 0.3332, 0.5203], ["Si", 0.6667, 0.6671, 0.5203], ["Si", 0.8329, 0.0002, 0.5203], ["Si", 0.6672, 0.1672, 0.5202], ["Si", 0.8317, 0.5002, 0.5197], ["Si", 0.9987, 0.8343, 0.5199], ["Si", 0.0001, 0.3323, 0.5192], ["C", 0.1667, 0.5, 0.5067], ["C", 0.3333, 0.8333, 0.5067], ["C", 0.1667, 1.0, 0.5067], ["C", 0.3333, 0.3333, 0.5067], ["C", 0.5, 0.6667, 0.5067], ["C", 0.5, 0.1667, 0.5067], ["C", 0.6667, 0.5, 0.5067], ["C", 0.8333, 0.8333, 0.5067], ["C", 0.6667, 1.0, 0.5067], ["C", 0.8333, 0.3333, 0.5067], ["C", 0.0, 0.6667, 0.5067], ["C", 0.0, 0.1667, 0.5067], ["Si", 0.1667, 0.5, 0.4672], ["Si", 0.3333, 0.8333, 0.4672], ["Si", 0.1667, 1.0, 0.4672], ["Si", 0.3333, 0.3333, 0.4672], ["Si", 0.5, 0.6667, 0.4672], ["Si", 0.5, 0.1667, 0.4672], ["Si", 0.6667, 0.5, 0.4672], ["Si", 0.8333, 0.8333, 0.4672], ["Si", 0.6667, 1.0, 0.4672], ["Si", 0.8333, 0.3333, 0.4672], ["Si", 0.0, 0.6667, 0.4672], ["Si", 0.0, 0.1667, 0.4672], ["C", 0.1667, 0.6667, 0.454], ["C", 0.3333, 0.0, 0.454], ["C", 0.1667, 0.1667, 0.454], ["C", 0.3333, 0.5, 0.454], ["C", 0.5, 0.8333, 0.454], ["C", 0.5, 0.3333, 0.454], ["C", 0.6667, 0.6667, 0.454], ["C", 0.8333, 0.0, 0.454], ["C", 0.6667, 0.1667, 0.454], ["C", 0.8333, 0.5, 0.454], ["C", 0.0, 0.8333, 0.454], ["C", 0.0, 0.3333, 0.454], ["Si", 0.1667, 0.6667, 0.4146], ["Si", 0.3333, 0.0, 0.4146], ["Si", 0.1667, 0.1667, 0.4146], ["Si", 0.3333, 0.5, 0.4146], ["Si", 0.5, 0.8333, 0.4146], ["Si", 0.5, 0.3333, 0.4146], ["Si", 0.6667, 0.6667, 0.4146], ["Si", 0.8333, 0.0, 0.4146], ["Si", 0.6667, 0.1667, 0.4146], ["Si", 0.8333, 0.5, 0.4146], ["Si", 0.0, 0.8333, 0.4146], ["Si", 0.0, 0.3333, 0.4146], ["C", 1.0, 0.5, 0.4016], ["C", 0.1667, 0.8333, 0.4016], ["C", 0.0, 0.0, 0.4016], ["C", 0.1667, 0.3333, 0.4016], ["C", 0.3333, 0.6667, 0.4016], ["C", 0.3333, 0.1667, 0.4016], ["C", 0.5, 0.5, 0.4016], ["C", 0.6667, 0.8333, 0.4016], ["C", 0.5, 1.0, 0.4016], ["C", 0.6667, 0.3333, 0.4016], ["C", 0.8333, 0.6667, 0.4016], ["C", 0.8333, 0.1667, 0.4016], ["Si", 1.0, 0.5, 0.362], ["Si", 0.1667, 0.8333, 0.362], ["Si", 0.0, 0.0, 0.362], ["Si", 0.1667, 0.3333, 0.362], ["Si", 0.3333, 0.6667, 0.362], ["Si", 0.3333, 0.1667, 0.362], ["Si", 0.5, 0.5, 0.362], ["Si", 0.6667, 0.8333, 0.362], ["Si", 0.5, 1.0, 0.362], ["Si", 0.6667, 0.3333, 0.362], ["Si", 0.8333, 0.6667, 0.362], ["Si", 0.8333, 0.1667, 0.362], ["C", 0.1667, 0.6667, 0.3488], ["C", 0.3333, 0.0, 0.3488], ["C", 0.1667, 0.1667, 0.3488], ["C", 0.3333, 0.5, 0.3488], ["C", 0.5, 0.8333, 0.3488], ["C", 0.5, 0.3333, 0.3488], ["C", 0.6667, 0.6667, 0.3488], ["C", 0.8333, 0.0, 0.3488], ["C", 0.6667, 0.1667, 0.3488], ["C", 0.8333, 0.5, 0.3488], ["C", 0.0, 0.8333, 0.3488], ["C", 0.0, 0.3333, 0.3488], ["H", 0.1667, 0.6667, 0.3265], ["H", 0.3333, 0.0, 0.3265], ["H", 0.1667, 0.1667, 0.3265], ["H", 0.3333, 0.5, 0.3265], ["H", 0.5, 0.8333, 0.3265], ["H", 0.5, 0.3333, 0.3265], ["H", 0.6667, 0.6667, 0.3265], ["H", 0.8333, 0.0, 0.3265], ["H", 0.6667, 0.1667, 0.3265], ["H", 0.8333, 0.5, 0.3265], ["H", 0.0, 0.8333, 0.3265], ["H", 0.0, 0.3333, 0.3265], ["Si", 0.9981, 0.4995, 0.9997], ["Si", 0.1694, 0.8328, 0.9984], ["Si", 0.0007, 0.0047, 0.9983], ["Si", 0.1679, 0.3362, 0.9999], ["Si", 0.3349, 0.6667, 0.0011], ["Si", 0.3353, 0.1682, 0.9982], ["Si", 0.4984, 0.5014, 0.9991], ["Si", 0.6662, 0.8328, 0.9989], ["Si", 0.5048, 0.9989, 0.0017], ["Si", 0.6631, 0.3341, 0.0002], ["Si", 0.8335, 0.6666, 0.003], ["Si", 0.8334, 0.1725, 0.0018], ["C", 0.1655, 0.6666, 0.0128], ["C", 0.3342, 0.0001, 0.0123], ["C", 0.1681, 0.1671, 0.0124], ["C", 0.3346, 0.5008, 0.0138], ["C", 0.5022, 0.8317, 0.0142], ["C", 0.4977, 0.3348, 0.0129], ["C", 0.6664, 0.6675, 0.0128], ["C", 0.8327, 0.0009, 0.0124], ["C", 0.6658, 0.1697, 0.0145], ["C", 0.8328, 0.4995, 0.0135], ["C", 0.0029, 0.8366, 0.0119], ["C", 0.0017, 0.3369, 0.0139], ["Si", 0.1664, 0.6667, 0.0524], ["Si", 0.3331, 0.0001, 0.0521], ["Si", 0.167, 0.1667, 0.052], ["Si", 0.3336, 0.4998, 0.0527], ["Si", 0.5008, 0.833, 0.053], ["Si", 0.4988, 0.3332, 0.0523], ["Si", 0.6662, 0.6668, 0.0527], ["Si", 0.8332, 1.0, 0.0522], ["Si", 0.6663, 0.1673, 0.0531], ["Si", 0.8332, 0.4996, 0.053], ["Si", 0.001, 0.8343, 0.0523], ["Si", 0.0007, 0.3344, 0.0528], ["C", 0.1667, 0.5, 0.0656], ["C", 0.3333, 0.8333, 0.0656], ["C", 0.1667, 1.0, 0.0656], ["C", 0.3333, 0.3333, 0.0656], ["C", 0.5, 0.6667, 0.0656], ["C", 0.5, 0.1667, 0.0656], ["C", 0.6667, 0.5, 0.0656], ["C", 0.8333, 0.8333, 0.0656], ["C", 0.6667, 1.0, 0.0656], ["C", 0.8333, 0.3333, 0.0656], ["C", 0.0, 0.6667, 0.0656], ["C", 0.0, 0.1667, 0.0656], ["Si", 0.1667, 0.5, 0.1052], ["Si", 0.3333, 0.8333, 0.1052], ["Si", 0.1667, 1.0, 0.1052], ["Si", 0.3333, 0.3333, 0.1052], ["Si", 0.5, 0.6667, 0.1052], ["Si", 0.5, 0.1667, 0.1052], ["Si", 0.6667, 0.5, 0.1052], ["Si", 0.8333, 0.8333, 0.1052], ["Si", 0.6667, 1.0, 0.1052], ["Si", 0.8333, 0.3333, 0.1052], ["Si", 0.0, 0.6667, 0.1052], ["Si", 0.0, 0.1667, 0.1052], ["C", 0.1667, 0.6667, 0.1183], ["C", 0.3333, 0.0, 0.1183], ["C", 0.1667, 0.1667, 0.1183], ["C", 0.3333, 0.5, 0.1183], ["C", 0.5, 0.8333, 0.1183], ["C", 0.5, 0.3333, 0.1183], ["C", 0.6667, 0.6667, 0.1183], ["C", 0.8333, 0.0, 0.1183], ["C", 0.6667, 0.1667, 0.1183], ["C", 0.8333, 0.5, 0.1183], ["C", 0.0, 0.8333, 0.1183], ["C", 0.0, 0.3333, 0.1183], ["Si", 0.1667, 0.6667, 0.1578], ["Si", 0.3333, 0.0, 0.1578], ["Si", 0.1667, 0.1667, 0.1578], ["Si", 0.3333, 0.5, 0.1578], ["Si", 0.5, 0.8333, 0.1578], ["Si", 0.5, 0.3333, 0.1578], ["Si", 0.6667, 0.6667, 0.1578], ["Si", 0.8333, 0.0, 0.1578], ["Si", 0.6667, 0.1667, 0.1578], ["Si", 0.8333, 0.5, 0.1578], ["Si", 0.0, 0.8333, 0.1578], ["Si", 0.0, 0.3333, 0.1578], ["C", 1.0, 0.5, 0.1708], ["C", 0.1667, 0.8333, 0.1708], ["C", 0.0, 0.0, 0.1708], ["C", 0.1667, 0.3333, 0.1708], ["C", 0.3333, 0.6667, 0.1708], ["C", 0.3333, 0.1667, 0.1708], ["C", 0.5, 0.5, 0.1708], ["C", 0.6667, 0.8333, 0.1708], ["C", 0.5, 1.0, 0.1708], ["C", 0.6667, 0.3333, 0.1708], ["C", 0.8333, 0.6667, 0.1708], ["C", 0.8333, 0.1667, 0.1708], ["Si", 1.0, 0.5, 0.2104], ["Si", 0.1667, 0.8333, 0.2104], ["Si", 0.0, 0.0, 0.2104], ["Si", 0.1667, 0.3333, 0.2104], ["Si", 0.3333, 0.6667, 0.2104], ["Si", 0.3333, 0.1667, 0.2104], ["Si", 0.5, 0.5, 0.2104], ["Si", 0.6667, 0.8333, 0.2104], ["Si", 0.5, 1.0, 0.2104], ["Si", 0.6667, 0.3333, 0.2104], ["Si", 0.8333, 0.6667, 0.2104], ["Si", 0.8333, 0.1667, 0.2104], ["C", 0.1667, 0.6667, 0.2235], ["C", 0.3333, 0.0, 0.2235], ["C", 0.1667, 0.1667, 0.2235], ["C", 0.3333, 0.5, 0.2235], ["C", 0.5, 0.8333, 0.2235], ["C", 0.5, 0.3333, 0.2235], ["C", 0.6667, 0.6667, 0.2235], ["C", 0.8333, 0.0, 0.2235], ["C", 0.6667, 0.1667, 0.2235], ["C", 0.8333, 0.5, 0.2235], ["C", 0.0, 0.8333, 0.2235], ["C", 0.0, 0.3333, 0.2235], ["H", 0.1667, 0.6667, 0.2459], ["H", 0.3333, 0.0, 0.2459], ["H", 0.1667, 0.1667, 0.2459], ["H", 0.3333, 0.5, 0.2459], ["H", 0.5, 0.8333, 0.2459], ["H", 0.5, 0.3333, 0.2459], ["H", 0.6667, 0.6667, 0.2459], ["H", 0.8333, 0.0, 0.2459], ["H", 0.6667, 0.1667, 0.2459], ["H", 0.8333, 0.5, 0.2459], ["H", 0.0, 0.8333, 0.2459], ["H", 0.0, 0.3333, 0.2459], ["O", 0.3219, 0.9548, 0.7346], ["Lu", 0.3044, 0.9848, 0.8229], ["Lu", 0.703, 0.0182, 0.9404], ["O", 0.6618, 0.344, 0.9666], ["Lu", 0.0818, 0.5755, 0.8142], ["O", 0.6583, 0.8307, 0.6063], ["O", 0.8587, 0.992, 0.8384], ["O", 0.8997, 0.3816, 0.7403], ["O", 0.1937, 0.8038, 0.7952], ["Lu", 0.5151, 0.3784, 0.9335], ["O", 0.5007, 0.5206, 0.7863], ["O", 0.058, 0.6796, 0.9068], ["O", 0.4978, 0.4913, 0.6072], ["O", 0.5652, 0.276, 0.7924], ["Lu", 0.3173, 0.4382, 0.8806], ["Lu", 0.811, 0.3406, 0.9361], ["O", 0.1417, 0.8901, 0.853], ["Lu", 0.0448, 0.1893, 0.6357], ["O", 0.9169, 0.2107, 0.9189], ["O", 0.2669, 0.2722, 0.6547], ["O", 0.1672, 0.3541, 0.6067], ["Ba", 0.1992, 0.0594, 0.6863], ["O", 0.6322, 0.9563, 0.6619], ["Ba", 0.5704, 0.1995, 0.7357], ["Lu", 0.7364, 0.6473, 0.7014], ["O", 0.6626, 0.3256, 0.6093], ["O", 0.6611, 0.8254, 0.9643], ["O", 0.8783, 0.5684, 0.8239], ["O", 0.6767, 0.0451, 0.7234], ["Ba", 0.7047, 0.1453, 0.8119], ["O", 0.2065, 0.1307, 0.8047], ["Lu", 0.5453, 0.0164, 0.8843], ["O", 0.8803, 0.2415, 0.6698], ["O", 0.6814, 0.9286, 0.8993], ["O", 0.5248, 0.5481, 0.9063], ["Lu", 0.0965, 0.1894, 0.9346], ["Ba", 0.7482, 0.5244, 0.7753], ["O", 0.8505, 0.1795, 0.6081], ["O", 0.7356, 0.1802, 0.8648], ["O", 0.2542, 0.5266, 0.9136], ["O", 0.0081, 0.0018, 0.9003], ["Lu", 0.7984, 0.0268, 0.6895], ["Ba", 0.9014, 0.7605, 0.9324], ["O", 0.1674, 0.3404, 0.9667], ["Lu", 0.0331, 0.1649, 0.8188], ["O", 0.9066, 0.0884, 0.7756], ["Ba", 0.3736, 0.5685, 0.6456], ["Lu", 0.2177, 0.0967, 0.8777], ["O", 0.213, 0.8663, 0.6623], ["O", 0.8166, 0.8595, 0.7231], ["O", 0.168, 0.562, 0.6822], ["Lu", 0.3707, 1.0, 0.9401], ["Lu", 0.4164, 0.3278, 0.8128], ["O", 0.3008, 0.2661, 0.9096], ["Lu", 0.9603, 0.4341, 0.6975], ["Ba", 0.4623, 0.7009, 0.8222], ["O", 0.9857, 0.4993, 0.9653], ["Lu", 0.4716, 0.6696, 0.9328], ["O", 0.9955, 0.3399, 0.8076], ["Ba", 0.1016, 0.0252, 0.757], ["Ba", 0.3926, 0.8306, 0.6928], ["O", 0.2036, 0.3004, 0.7458], ["Lu", 0.3301, 0.9698, 0.6269], ["Lu", 0.3303, 0.7981, 0.7627], ["O", 0.5027, 0.5137, 0.9651], ["O", 0.7268, 0.4546, 0.9143], ["Lu", 0.6891, 0.9137, 0.7524], ["O", 0.3368, 0.666, 0.9676], ["O", 0.8386, 0.6788, 0.6083], ["O", 0.1749, 0.829, 0.9639], ["O", 0.4873, 0.1502, 0.6559], ["O", 0.5346, 0.9179, 0.7833], ["Lu", 0.4704, 0.3176, 0.6339], ["O", 0.3127, 0.6837, 0.6072], ["O", 0.8286, 0.1875, 0.9685], ["Lu", 0.2299, 0.7734, 0.8778], ["O", 0.408, 0.1873, 0.8478], ["O", 0.1479, 0.8251, 0.6043], ["O", 0.4271, 0.912, 0.8472], ["O", 0.5191, 0.9893, 0.9684], ["Lu", 0.8824, 0.0997, 0.8794], ["Lu", 0.0412, 0.3404, 0.7634], ["O", 0.8662, 0.56, 0.6885], ["O", 0.5801, 0.4877, 0.7284], ["O", 0.2108, 0.5645, 0.7755], ["O", 0.6523, 0.668, 0.6646], ["O", 0.47, 0.7279, 0.7387], ["O", 0.1262, 0.2393, 0.8605], ["O", 0.2148, 0.6084, 0.8489], ["O", 0.9933, 0.0083, 0.6076], ["O", 0.9484, 0.997, 0.6639], ["O", 0.4647, 0.4838, 0.8457], ["Ba", 0.6728, 0.3928, 0.8636], ["O", 0.521, 0.0091, 0.606], ["Lu", 0.4076, 0.5064, 0.7474], ["Lu", 0.1681, 0.6299, 0.9379], ["Lu", 0.7963, 0.8188, 0.6342], ["O", 0.3316, 0.0056, 0.8973], ["O", 0.6056, 0.1416, 0.9233], ["O", 0.3857, 0.8157, 0.917], ["Lu", 0.6805, 0.1453, 0.6381], ["Ba", 0.875, 0.7739, 0.8535], ["Ba", 0.0245, 0.6245, 0.64], ["O", 0.3468, 0.1692, 0.9638], ["O", 0.9991, 0.0079, 0.9642], ["O", 0.3324, 0.1537, 0.6061]]}, "structure_after_r2scan": {"lattice_angstrom": [[9.228, 5.328, 0.0], [-9.228, 5.328, 0.0], [0.0, 0.0, 47.878]], "sites_fractional": [["Si", 0.0006, 0.5004, 0.5641], ["Si", 0.1659, 0.8383, 0.5718], ["Si", 0.9969, 0.9977, 0.5731], ["Si", 0.168, 0.3351, 0.5736], ["Si", 0.328, 0.6649, 0.5747], ["Si", 0.3378, 0.1737, 0.573], ["Si", 0.5017, 0.5021, 0.5725], ["Si", 0.6635, 0.8338, 0.5727], ["Si", 0.4987, 0.9988, 0.5728], ["Si", 0.6692, 0.3313, 0.573], ["Si", 0.835, 0.6686, 0.5728], ["Si", 0.8323, 0.1644, 0.5732], ["C", 0.166, 0.6695, 0.5589], ["C", 0.3346, 0.0036, 0.5595], ["C", 0.1664, 0.1672, 0.5604], ["C", 0.333, 0.5011, 0.56], ["C", 0.4956, 0.8314, 0.56], ["C", 0.5046, 0.3362, 0.5593], ["C", 0.6683, 0.6684, 0.5595], ["C", 0.8324, 0.0003, 0.5593], ["C", 0.667, 0.1653, 0.5597], ["C", 0.8326, 0.4999, 0.5592], ["C", 0.9988, 0.8339, 0.5589], ["C", 0.9996, 0.3323, 0.5593], ["Si", 0.1674, 0.6678, 0.5191], ["Si", 0.3336, 0.0012, 0.5201], ["Si", 0.167, 0.1667, 0.5206], ["Si", 0.3338, 0.5003, 0.5205], ["Si", 0.4991, 0.8325, 0.5205], ["Si", 0.5006, 0.3333, 0.5201], ["Si", 0.6671, 0.6675, 0.5202], ["Si", 0.8327, 0.9997, 0.5202], ["Si", 0.6661, 0.1655, 0.5202], ["Si", 0.8323, 0.5001, 0.5191], ["Si", 0.9995, 0.834, 0.5199], ["Si", 0.9999, 0.3321, 0.5192], ["C", 0.1667, 0.5, 0.5067], ["C", 0.3333, 0.8333, 0.5067], ["C", 0.1667, 1.0, 0.5067], ["C", 0.3333, 0.3333, 0.5067], ["C", 0.5, 0.6667, 0.5067], ["C", 0.5, 0.1667, 0.5067], ["C", 0.6667, 0.5, 0.5067], ["C", 0.8333, 0.8333, 0.5067], ["C", 0.6667, 1.0, 0.5067], ["C", 0.8333, 0.3333, 0.5067], ["C", 0.0, 0.6667, 0.5067], ["C", 0.0, 0.1667, 0.5067], ["Si", 0.1667, 0.5, 0.4672], ["Si", 0.3333, 0.8333, 0.4672], ["Si", 0.1667, 1.0, 0.4672], ["Si", 0.3333, 0.3333, 0.4672], ["Si", 0.5, 0.6667, 0.4672], ["Si", 0.5, 0.1667, 0.4672], ["Si", 0.6667, 0.5, 0.4672], ["Si", 0.8333, 0.8333, 0.4672], ["Si", 0.6667, 1.0, 0.4672], ["Si", 0.8333, 0.3333, 0.4672], ["Si", 0.0, 0.6667, 0.4672], ["Si", 0.0, 0.1667, 0.4672], ["C", 0.1667, 0.6667, 0.454], ["C", 0.3333, 0.0, 0.454], ["C", 0.1667, 0.1667, 0.454], ["C", 0.3333, 0.5, 0.454], ["C", 0.5, 0.8333, 0.454], ["C", 0.5, 0.3333, 0.454], ["C", 0.6667, 0.6667, 0.454], ["C", 0.8333, 0.0, 0.454], ["C", 0.6667, 0.1667, 0.454], ["C", 0.8333, 0.5, 0.454], ["C", 0.0, 0.8333, 0.454], ["C", 0.0, 0.3333, 0.454], ["Si", 0.1667, 0.6667, 0.4146], ["Si", 0.3333, 0.0, 0.4146], ["Si", 0.1667, 0.1667, 0.4146], ["Si", 0.3333, 0.5, 0.4146], ["Si", 0.5, 0.8333, 0.4146], ["Si", 0.5, 0.3333, 0.4146], ["Si", 0.6667, 0.6667, 0.4146], ["Si", 0.8333, 0.0, 0.4146], ["Si", 0.6667, 0.1667, 0.4146], ["Si", 0.8333, 0.5, 0.4146], ["Si", 0.0, 0.8333, 0.4146], ["Si", 0.0, 0.3333, 0.4146], ["C", 1.0, 0.5, 0.4016], ["C", 0.1667, 0.8333, 0.4016], ["C", 0.0, 0.0, 0.4016], ["C", 0.1667, 0.3333, 0.4016], ["C", 0.3333, 0.6667, 0.4016], ["C", 0.3333, 0.1667, 0.4016], ["C", 0.5, 0.5, 0.4016], ["C", 0.6667, 0.8333, 0.4016], ["C", 0.5, 1.0, 0.4016], ["C", 0.6667, 0.3333, 0.4016], ["C", 0.8333, 0.6667, 0.4016], ["C", 0.8333, 0.1667, 0.4016], ["Si", 1.0, 0.5, 0.362], ["Si", 0.1667, 0.8333, 0.362], ["Si", 0.0, 0.0, 0.362], ["Si", 0.1667, 0.3333, 0.362], ["Si", 0.3333, 0.6667, 0.362], ["Si", 0.3333, 0.1667, 0.362], ["Si", 0.5, 0.5, 0.362], ["Si", 0.6667, 0.8333, 0.362], ["Si", 0.5, 1.0, 0.362], ["Si", 0.6667, 0.3333, 0.362], ["Si", 0.8333, 0.6667, 0.362], ["Si", 0.8333, 0.1667, 0.362], ["C", 0.1667, 0.6667, 0.3488], ["C", 0.3333, 0.0, 0.3488], ["C", 0.1667, 0.1667, 0.3488], ["C", 0.3333, 0.5, 0.3488], ["C", 0.5, 0.8333, 0.3488], ["C", 0.5, 0.3333, 0.3488], ["C", 0.6667, 0.6667, 0.3488], ["C", 0.8333, 0.0, 0.3488], ["C", 0.6667, 0.1667, 0.3488], ["C", 0.8333, 0.5, 0.3488], ["C", 0.0, 0.8333, 0.3488], ["C", 0.0, 0.3333, 0.3488], ["H", 0.1667, 0.6667, 0.3265], ["H", 0.3333, 0.0, 0.3265], ["H", 0.1667, 0.1667, 0.3265], ["H", 0.3333, 0.5, 0.3265], ["H", 0.5, 0.8333, 0.3265], ["H", 0.5, 0.3333, 0.3265], ["H", 0.6667, 0.6667, 0.3265], ["H", 0.8333, 0.0, 0.3265], ["H", 0.6667, 0.1667, 0.3265], ["H", 0.8333, 0.5, 0.3265], ["H", 0.0, 0.8333, 0.3265], ["H", 0.0, 0.3333, 0.3265], ["Si", 0.9975, 0.4977, 0.9999], ["Si", 0.1709, 0.832, 0.9981], ["Si", 0.9976, 0.002, 0.999], ["Si", 0.1667, 0.3352, 0.9992], ["Si", 0.3368, 0.6652, 0.9999], ["Si", 0.3337, 0.1667, 0.9979], ["Si", 0.4977, 0.4981, 0.9979], ["Si", 0.6655, 0.8315, 0.9991], ["Si", 0.5048, 0.9974, 0.0013], ["Si", 0.6603, 0.33, 0.9997], ["Si", 0.8321, 0.6643, 0.0085], ["Si", 0.8342, 0.1722, 0.0014], ["C", 0.1666, 0.6653, 0.0121], ["C", 0.3342, 0.9993, 0.0119], ["C", 0.1665, 0.1657, 0.0121], ["C", 0.3348, 0.4992, 0.0129], ["C", 0.5012, 0.83, 0.014], ["C", 0.497, 0.333, 0.0125], ["C", 0.665, 0.6649, 0.0127], ["C", 0.8314, 0.9999, 0.0127], ["C", 0.6659, 0.1682, 0.0141], ["C", 0.8309, 0.4966, 0.0135], ["C", 0.0019, 0.8335, 0.0117], ["C", 0.0017, 0.336, 0.0138], ["Si", 0.1673, 0.6663, 0.052], ["Si", 0.3335, 0.9999, 0.0519], ["Si", 0.1669, 0.1671, 0.0518], ["Si", 0.3334, 0.4992, 0.0521], ["Si", 0.5005, 0.8328, 0.0527], ["Si", 0.4982, 0.3326, 0.052], ["Si", 0.665, 0.6661, 0.0532], ["Si", 0.8327, 0.0004, 0.0522], ["Si", 0.666, 0.1668, 0.0528], ["Si", 0.8326, 0.4982, 0.0535], ["Si", 0.0014, 0.8342, 0.053], ["Si", 0.0011, 0.3342, 0.0526], ["C", 0.1667, 0.5, 0.0656], ["C", 0.3333, 0.8333, 0.0656], ["C", 0.1667, 1.0, 0.0656], ["C", 0.3333, 0.3333, 0.0656], ["C", 0.5, 0.6667, 0.0656], ["C", 0.5, 0.1667, 0.0656], ["C", 0.6667, 0.5, 0.0656], ["C", 0.8333, 0.8333, 0.0656], ["C", 0.6667, 1.0, 0.0656], ["C", 0.8333, 0.3333, 0.0656], ["C", 0.0, 0.6667, 0.0656], ["C", 0.0, 0.1667, 0.0656], ["Si", 0.1667, 0.5, 0.1052], ["Si", 0.3333, 0.8333, 0.1052], ["Si", 0.1667, 1.0, 0.1052], ["Si", 0.3333, 0.3333, 0.1052], ["Si", 0.5, 0.6667, 0.1052], ["Si", 0.5, 0.1667, 0.1052], ["Si", 0.6667, 0.5, 0.1052], ["Si", 0.8333, 0.8333, 0.1052], ["Si", 0.6667, 1.0, 0.1052], ["Si", 0.8333, 0.3333, 0.1052], ["Si", 0.0, 0.6667, 0.1052], ["Si", 0.0, 0.1667, 0.1052], ["C", 0.1667, 0.6667, 0.1183], ["C", 0.3333, 0.0, 0.1183], ["C", 0.1667, 0.1667, 0.1183], ["C", 0.3333, 0.5, 0.1183], ["C", 0.5, 0.8333, 0.1183], ["C", 0.5, 0.3333, 0.1183], ["C", 0.6667, 0.6667, 0.1183], ["C", 0.8333, 0.0, 0.1183], ["C", 0.6667, 0.1667, 0.1183], ["C", 0.8333, 0.5, 0.1183], ["C", 0.0, 0.8333, 0.1183], ["C", 0.0, 0.3333, 0.1183], ["Si", 0.1667, 0.6667, 0.1578], ["Si", 0.3333, 0.0, 0.1578], ["Si", 0.1667, 0.1667, 0.1578], ["Si", 0.3333, 0.5, 0.1578], ["Si", 0.5, 0.8333, 0.1578], ["Si", 0.5, 0.3333, 0.1578], ["Si", 0.6667, 0.6667, 0.1578], ["Si", 0.8333, 0.0, 0.1578], ["Si", 0.6667, 0.1667, 0.1578], ["Si", 0.8333, 0.5, 0.1578], ["Si", 0.0, 0.8333, 0.1578], ["Si", 0.0, 0.3333, 0.1578], ["C", 1.0, 0.5, 0.1708], ["C", 0.1667, 0.8333, 0.1708], ["C", 0.0, 0.0, 0.1708], ["C", 0.1667, 0.3333, 0.1708], ["C", 0.3333, 0.6667, 0.1708], ["C", 0.3333, 0.1667, 0.1708], ["C", 0.5, 0.5, 0.1708], ["C", 0.6667, 0.8333, 0.1708], ["C", 0.5, 1.0, 0.1708], ["C", 0.6667, 0.3333, 0.1708], ["C", 0.8333, 0.6667, 0.1708], ["C", 0.8333, 0.1667, 0.1708], ["Si", 1.0, 0.5, 0.2104], ["Si", 0.1667, 0.8333, 0.2104], ["Si", 0.0, 0.0, 0.2104], ["Si", 0.1667, 0.3333, 0.2104], ["Si", 0.3333, 0.6667, 0.2104], ["Si", 0.3333, 0.1667, 0.2104], ["Si", 0.5, 0.5, 0.2104], ["Si", 0.6667, 0.8333, 0.2104], ["Si", 0.5, 1.0, 0.2104], ["Si", 0.6667, 0.3333, 0.2104], ["Si", 0.8333, 0.6667, 0.2104], ["Si", 0.8333, 0.1667, 0.2104], ["C", 0.1667, 0.6667, 0.2235], ["C", 0.3333, 0.0, 0.2235], ["C", 0.1667, 0.1667, 0.2235], ["C", 0.3333, 0.5, 0.2235], ["C", 0.5, 0.8333, 0.2235], ["C", 0.5, 0.3333, 0.2235], ["C", 0.6667, 0.6667, 0.2235], ["C", 0.8333, 0.0, 0.2235], ["C", 0.6667, 0.1667, 0.2235], ["C", 0.8333, 0.5, 0.2235], ["C", 0.0, 0.8333, 0.2235], ["C", 0.0, 0.3333, 0.2235], ["H", 0.1667, 0.6667, 0.2459], ["H", 0.3333, 0.0, 0.2459], ["H", 0.1667, 0.1667, 0.2459], ["H", 0.3333, 0.5, 0.2459], ["H", 0.5, 0.8333, 0.2459], ["H", 0.5, 0.3333, 0.2459], ["H", 0.6667, 0.6667, 0.2459], ["H", 0.8333, 0.0, 0.2459], ["H", 0.6667, 0.1667, 0.2459], ["H", 0.8333, 0.5, 0.2459], ["H", 0.0, 0.8333, 0.2459], ["H", 0.0, 0.3333, 0.2459], ["O", 0.3151, 0.8995, 0.7407], ["Lu", 0.2858, 0.9142, 0.8268], ["Lu", 0.709, 0.0128, 0.9414], ["O", 0.6595, 0.3386, 0.966], ["Lu", 0.0784, 0.5015, 0.8139], ["O", 0.66, 0.8346, 0.6065], ["O", 0.8401, 0.9042, 0.842], ["O", 0.9243, 0.3332, 0.7374], ["O", 0.1856, 0.736, 0.7982], ["Lu", 0.491, 0.3652, 0.931], ["O", 0.5107, 0.4869, 0.7891], ["O", 0.0308, 0.6379, 0.907], ["O", 0.5062, 0.5002, 0.6062], ["O", 0.5639, 0.2442, 0.7822], ["Lu", 0.2811, 0.4027, 0.8775], ["Lu", 0.8038, 0.3362, 0.9351], ["O", 0.1468, 0.8525, 0.8607], ["Lu", 0.0157, 0.1581, 0.6351], ["O", 0.9052, 0.1766, 0.9166], ["O", 0.2089, 0.2319, 0.6589], ["O", 0.1525, 0.3317, 0.6071], ["Ba", 0.1529, 0.0493, 0.6912], ["O", 0.604, 0.9273, 0.6642], ["Ba", 0.551, 0.1643, 0.7305], ["Lu", 0.7197, 0.6023, 0.6998], ["O", 0.6867, 0.3352, 0.6072], ["O", 0.6624, 0.8185, 0.9649], ["O", 0.8799, 0.5039, 0.8251], ["O", 0.6719, 0.0101, 0.7274], ["Ba", 0.6821, 0.1136, 0.809], ["O", 0.1913, 0.0612, 0.8088], ["Lu", 0.5258, 0.9883, 0.8844], ["O", 0.8689, 0.2035, 0.6686], ["O", 0.6475, 0.8786, 0.9038], ["O", 0.4941, 0.5269, 0.9034], ["Lu", 0.0809, 0.1721, 0.9364], ["Ba", 0.7501, 0.4935, 0.7752], ["O", 0.8401, 0.1676, 0.6074], ["O", 0.7216, 0.1164, 0.862], ["O", 0.2498, 0.5461, 0.9086], ["O", 0.9974, 0.9585, 0.9038], ["Lu", 0.7759, 0.9916, 0.6901], ["Ba", 0.8901, 0.7418, 0.9371], ["O", 0.1636, 0.339, 0.9658], ["Lu", 0.0019, 0.0811, 0.8187], ["O", 0.9051, 0.0166, 0.7752], ["Ba", 0.3359, 0.5135, 0.6444], ["Lu", 0.1928, 0.0629, 0.8805], ["O", 0.2172, 0.8823, 0.6659], ["O", 0.7962, 0.8149, 0.7194], ["O", 0.1571, 0.5419, 0.6792], ["Lu", 0.3801, 0.0088, 0.9393], ["Lu", 0.4065, 0.2642, 0.8096], ["O", 0.2635, 0.2498, 0.9098], ["Lu", 0.9562, 0.3985, 0.6955], ["Ba", 0.5022, 0.6695, 0.8283], ["O", 0.9786, 0.4989, 0.9657], ["Lu", 0.4743, 0.6756, 0.9284], ["O", 0.982, 0.2688, 0.806], ["Ba", 0.1125, 0.9492, 0.7607], ["Ba", 0.3649, 0.7951, 0.6941], ["O", 0.2182, 0.2393, 0.7483], ["Lu", 0.3293, 0.0105, 0.6311], ["Lu", 0.334, 0.741, 0.7661], ["O", 0.5073, 0.5106, 0.9638], ["O", 0.7068, 0.4406, 0.9133], ["Lu", 0.6864, 0.866, 0.7528], ["O", 0.3428, 0.6656, 0.9661], ["O", 0.8408, 0.662, 0.6068], ["O", 0.1732, 0.8286, 0.9635], ["O", 0.5212, 0.1782, 0.6558], ["O", 0.5354, 0.8516, 0.7878], ["Lu", 0.5523, 0.3706, 0.6334], ["O", 0.2961, 0.6551, 0.6077], ["O", 0.8369, 0.1896, 0.968], ["Lu", 0.2143, 0.6872, 0.879], ["O", 0.4536, 0.1281, 0.836], ["O", 0.1694, 0.8447, 0.6054], ["O", 0.3996, 0.8347, 0.8526], ["O", 0.5204, 0.9893, 0.968], ["Lu", 0.8586, 0.04, 0.8794], ["Lu", 0.0432, 0.2729, 0.7627], ["O", 0.8613, 0.5268, 0.6908], ["O", 0.5768, 0.4516, 0.7291], ["O", 0.2117, 0.4988, 0.775], ["O", 0.6376, 0.5808, 0.6589], ["O", 0.4652, 0.6817, 0.7389], ["O", 0.0906, 0.1773, 0.8605], ["O", 0.2074, 0.5285, 0.8494], ["O", 0.9829, 0.9862, 0.6071], ["O", 0.9098, 0.9495, 0.6624], ["O", 0.424, 0.3876, 0.8467], ["Ba", 0.6442, 0.3331, 0.8649], ["O", 0.4988, 0.0045, 0.6072], ["Lu", 0.405, 0.4642, 0.7509], ["Lu", 0.1644, 0.6331, 0.9401], ["Lu", 0.7769, 0.7818, 0.6324], ["O", 0.3897, 0.0901, 0.898], ["O", 0.6195, 0.1306, 0.9224], ["O", 0.3584, 0.821, 0.9156], ["Lu", 0.6695, 0.1152, 0.6381], ["Ba", 0.885, 0.6993, 0.8613], ["Ba", 0.0458, 0.6393, 0.6396], ["O", 0.3416, 0.1672, 0.9634], ["O", 0.9893, 0.9933, 0.9652], ["O", 0.3574, 0.1911, 0.6071]]}, "definitions": "The barrier for holes is the channel's valence edge less the insulator's, and that for electrons is the insulator's conduction edge less the channel's. By our own rule, the glass's valence edge passes over one filled level for every 20 anions, which in oxides usually puts it 0.2 to 0.7 eV under the highest, and with nitrogen can put it further. Its conduction edge passes over up to as many empty levels that are spread over fewer than ten atoms.", "run_times": ["r²SCAN and HSE06 on the channel's crystal (8 atoms): 8 s on 16 vCPUs (Intel Xeon).", "melt, quench and vibrations of the glass with PET-MAD, 6 runs (94 atoms): 1,354 to 1,436 s each on 4 vCPUs (AMD EPYC).", "r²SCAN relaxation of the glass in the DFT code, 6 runs (94 atoms): 343 to 1,235 s each on 16 vCPUs (AMD EPYC, Intel Xeon).", "levels of the glass in the DFT code, once with HSE06 and twice with dielectric-dependent PBE0, 6 runs (94 atoms): 731 to 1,010 s each on 16 vCPUs (Intel Xeon).", "melt and quench of the insulator on the channel with PET-MAD, 10 runs (274 atoms): 994 to 2,173 s each on 16 vCPUs (AMD EPYC).", "r²SCAN relaxation of the stack in the DFT code, 10 runs (370 atoms): 342 to 530 s each on 16 vCPUs (AMD EPYC, Intel Xeon)."]}